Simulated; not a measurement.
{"formula": "Ba6Au3Bi", "space_group": "P2_1/m", "property": "electric field gradients and quadrupole couplings", "method": {"name": "r²SCAN", "program": "dft", "known_error": "These runs use's own PAW data, which differ from the ground state's."}, "notes": ["Spin–orbit coupling is left out, which can move the gradients at and beside Au and Bi. In our tests it moved some heavy elements' by next to nothing, and Bi's in Bi₂Se₃ by over half."], "caution": "Some of these results are doubtful; see the notes after them.", "values": {"sites": {"Ba1": {"Vzz_1e21_V_per_m2": 1.88, "asymmetry": 0.65, "isotope": "137Ba", "quadrupole_coupling_size_MHz": 10.7, "highest_NQR_line_MHz": 5.72}, "Ba2": {"Vzz_1e21_V_per_m2": 1.83, "asymmetry": 0.15, "isotope": "137Ba", "quadrupole_coupling_size_MHz": 10.4, "highest_NQR_line_MHz": 5.23}, "Ba3": {"Vzz_1e21_V_per_m2": 5.82, "asymmetry": 0.32, "isotope": "137Ba", "quadrupole_coupling_size_MHz": 33.2, "highest_NQR_line_MHz": 16.9}, "Ba4": {"Vzz_1e21_V_per_m2": 9.85, "asymmetry": 0.47, "isotope": "137Ba", "quadrupole_coupling_size_MHz": 56.2, "highest_NQR_line_MHz": 29.1}, "Ba5": {"Vzz_1e21_V_per_m2": -4.75, "asymmetry": 0.19, "isotope": "137Ba", "quadrupole_coupling_size_MHz": 27.1, "highest_NQR_line_MHz": 13.6}, "Ba6": {"Vzz_1e21_V_per_m2": 9.2, "asymmetry": 0.24, "isotope": "137Ba", "quadrupole_coupling_size_MHz": 52.5, "highest_NQR_line_MHz": 26.5}, "Au1": {"Vzz_1e21_V_per_m2": 2.9, "asymmetry": 0.21, "isotope": "197Au", "quadrupole_coupling_size_MHz": 38.4, "highest_NQR_line_MHz": 19.3}, "Au2": {"Vzz_1e21_V_per_m2": 5.32, "asymmetry": 0.52, "isotope": "197Au", "quadrupole_coupling_size_MHz": 70.4, "highest_NQR_line_MHz": 36.8}, "Au3": {"Vzz_1e21_V_per_m2": -8.09, "asymmetry": 0.84, "isotope": "197Au", "quadrupole_coupling_size_MHz": 107, "highest_NQR_line_MHz": 59.5}, "Bi": {"Vzz_1e21_V_per_m2": -11.7, "asymmetry": 0.26, "Vzz_axis": "along b", "isotope": "209Bi", "quadrupole_coupling_size_MHz": 119, "highest_NQR_line_MHz": 19.7}}}, "structure": {"cell": {"a": 13.397, "b": 4.87, "c": 13.861, "beta": 107.91}, "sites": [["Ba", "2e", 0.0249, 0.25, 0.3898], ["Ba", "2e", 0.1052, 0.25, 0.9402], ["Ba", "2e", 0.3775, 0.25, 0.5404], ["Ba", "2e", 0.579, 0.25, 0.9035], ["Ba", "2e", 0.6989, 0.25, 0.2414], ["Ba", "2e", 0.7698, 0.25, 0.7304], ["Au", "2e", 0.0598, 0.25, 0.1658], ["Au", "2e", 0.3449, 0.25, 0.9231], ["Au", "2e", 0.8171, 0.25, 0.4977], ["Bi", "2e", 0.4484, 0.25, 0.306]], "relaxed_in": "r²SCAN", "starting_structure": "a calculated one from the Alexandria database"}, "ground_state": {"method": "r²SCAN", "program": "dft", "energy_above_hull_meV_per_atom": 41, "magnetic_order": "none"}, "notes_on_the_results": {"notes": ["The gradients are for atoms at rest. Vzz is the tensor's principal value of largest size. A coupling is the size of eQVzz/h, for the isotope's tabulated quadrupole moment Q (Stone, IAEA, INDC(NDS)-0833, 2021, and for Bi arXiv:2503.19488). A site's number counts its element's sites in the structure's order.", "By Löwdin's projections in the DFT code, Bi's p orbital along the axis of Vzz holds 1.33 electrons, and the two across it 1.30 each on average. These counts move charge from anions to cations, so they compare only between sites with like neighbours, and to about 0.03 electron. In our tests an imbalance of under 0.2 electron followed the gradient poorly.", "The gradient at Au1, Au2 and Au3 is less sure than the known error says. Those of linear gold(I) were 11 to 38% too small, and those of square-planar gold(III) up to 1.9 mm/s off, most of all where the measured one is near zero.", "At Ba1, Ba2, Ba3, Ba4, Ba5, Ba6, Au1, Au2 and Au3, a coarser mesh of k-points may change the gradient by up to a quarter, or by 0.04 × 10²¹ V/m² where it is small.", "Where the asymmetry is near 1, Vzz's sign and axis say little."]}, "run_times": {"this_property": ["r²SCAN single point with electric field gradients (20 atoms, 216 k-points): 1.7 min on 16 vCPUs (Intel Xeon).", "r²SCAN single point with electric field gradients on a coarser k-mesh as a check (20 atoms, 100 k-points): 2.6 min on 4 vCPUs (Intel Xeon).", "r²SCAN single point (20 atoms, 100 k-points): 67 s on 16 vCPUs (Intel Xeon).", "Together these used 55 vCPU-minutes."]}}